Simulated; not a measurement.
{"formula": "Sr4La2Sb3O2", "space_group": "I4/mmm", "property": "plasma frequency and Fermi velocity", "method": {"name": "r²SCAN+rVV10", "program": "The DFT code and BoltzTraP2 26.3.1", "known_error": "In our tests on 28 metals, its plasma frequencies missed the measured ones by 13% in the median and were mostly too high, most of all in the magnets Fe and FeSn, at 1.7 and 2.6 times the measured."}, "notes": ["BoltzTraP2 interpolated the bands from 198 irreducible k-points. The sums over the Fermi surface are at 300 K, without spin–orbit coupling. The plasma frequency is Drude's, unscreened. All electrons are taken to have one mean free path λ, which isn't calculated. Correlations that make electrons heavier are left out."], "structure": {"cell": {"a": 4.917, "c": 26.419}, "sites": [["Sr", "8g", 0, 0.5, 0.0842], ["La", "4e", 0, 0, 0.3056], ["Sb", "2a", 0, 0, 0], ["Sb", "4e", 0, 0, 0.1785], ["O", "4e", 0, 0, 0.3931]], "relaxed_in": "r²SCAN+rVV10", "starting_structure": "a calculated one from the Alexandria database"}, "values": {"plasma_frequency_eV": 2.04, "rms_fermi_velocity_1e5_m_per_s": 3.54, "resistivity_times_mean_free_path_1e-16_ohm_m2": 45.6, "lowest_plasma_frequency_eV": 0.26, "highest_plasma_frequency_eV": 2.5, "resistivity_times_mean_free_path_along_best_axis_1e-16_ohm_m2": 30.6, "resistivity_times_mean_free_path_along_worst_axis_1e-16_ohm_m2": null}, "ground_state": {"method": "r²SCAN+rVV10", "program": "dft", "energy_above_hull_meV_per_atom": 61, "magnetic_order": "none"}, "notes_on_the_results": {"notes": ["The plasma frequency is 2.50 eV in the ab plane and 0.26 along c, with a root mean square of 2.04. On their own k-mesh, these sums have 0.37 states per eV and atom at the Fermi level.", "The resistivity times λ is 30.6 × 10⁻¹⁶ Ω m² in the ab plane and 2200 along c, with a harmonic mean of 45.6. A product of over 999 isn't given as a value, since it is only rough, and the k-mesh's noise can make it far too low."]}, "run_times": {"this_property": ["r²SCAN+rVV10 single point with band energies, 5 runs (11 atoms, 128 k-points): from 7 s (bands at 35 k-points) to 33 s (bands at 320 k-points) on 16 vCPUs (AMD EPYC), summing to 94 s.", "BoltzTraP2, band interpolation and Boltzmann transport, 3 runs (11 atoms): from 2 s (5 bands, 35 irreducible k-points) to 3 s (4 bands, 72 irreducible k-points) on 4 vCPUs (AMD EPYC), summing to 7 s.", "Together these used 26 vCPU-minutes."]}}